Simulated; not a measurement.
{"formula": "Rb2LaPuTe4", "space_group": "P2/m", "property": "magnetic ordering temperature, exchange couplings and magnons", "method": {"name": "r²SCAN+rVV10 fit to collinear orders' energies, with a classical Monte Carlo", "program": "The DFT code and UppASD 6.0.2", "known_error": "Our tests had too few crystals with such spins to give its error."}, "notes": ["These values belong to the calculated collinear order, which may well not be the real one, and another order would have others.", "The couplings are from the energies of collinear orders, with the relaxed crystal held. 16 runs were made, in cells of up to 32 atoms. The k-meshes have 18 to 36 points.", "The Curie–Weiss temperature is much rougher than an ordering temperature, and can have the wrong sign where couplings compete.", "With the same couplings, quantum spins S would have mean-field and Curie–Weiss temperatures (S + 1)/S times as large as these classical ones.", "The remaining notes are on the crystal's structure and ground state.", "A partly filled 5f shell has several states in r²SCAN, and a calculation can end in one that is up to 0.1 eV per atom above the lowest, with another gap and another ranking of the magnetic orders.", "With moments on an open 5f shell, the gap in r²SCAN+rVV10 was typically one to two thirds of HSE06's in our tests, both without spin–orbit coupling, which may narrow them.", "r²SCAN+rVV10 can choose the wrong magnetic order, or give one to a crystal that really has none."], "caution": "Some of these results are doubtful; see the notes after them.", "structure": {"cell": {"a": 8.045, "b": 4.687, "c": 8.816, "beta": 107.94}, "sites": [["Rb", "1a", 0, 0, 0], ["Rb", "1e", 0.5, 0.5, 0], ["La", "1f", 0, 0.5, 0.5], ["Pu", "1g", 0.5, 0, 0.5], ["Te", "2m", 0.2419, 0, 0.7088], ["Te", "2n", 0.2711, 0.5, 0.295]], "relaxed_in": "r²SCAN+rVV10", "starting_structure": "a calculated one from the Alexandria database"}, "values": {"curie_temperature_K": null}, "ground_state": {"method": "r²SCAN+rVV10", "program": "dft", "energy_above_hull_meV_per_atom": 1, "magnetic_order": "ferromagnetic", "kind_of_order_is_decided_in_this_method": false}, "notes_on_the_results": {"notes": ["The fit is too poor for any of the figures below to be given as a value. Such a misfit comes from couplings of more than two spins, from orbitals that are filled differently in different orders, or from longer couplings than could be fitted.", "They are fitted to E = −Σ J e·e over pairs of unit vectors, so a positive J favours parallel spins. There are 5 couplings, out to 9.4 Å, which take in those of longer bonds. Of the couplings, 4 are too small to tell from none, and taken as none. The fit misses the energies by 1.2 meV per spin, where those energies span 3.6 meV per spin. The spins are Pu 5.0 μB, by the orders' net moments. Spin–orbit coupling is left out, and the functional describes the f moments of Pu badly, so what follows may be far from the truth.", "The chief couplings in meV, each with the first atom's number of such neighbours: Pu–Pu −0.52 (2 at 8.05 Å).", "All of one atom's couplings add up to: Pu −1.04 meV.", "Cooled in UppASD, the model ends in a spiral or canted state, 1.0 meV per spin below this order. In that state the Pu–Pu pairs at 8.05 Å that are parallel in this order have a mean cosine of −1.00. The gain is under twice what the fit misses its own energies by, so it doesn't show which state is really lower.", "In a classical Monte Carlo (UppASD) it is disordered even at a twenty-fifth of the 4.0 K of mean field, so no ordering temperature or magnons are given. Its couplings of over a twentieth of the strongest join the spins only into chains. The Curie–Weiss temperature is −4.0 K for these classical spins.", "The remaining notes are on the crystal's structure and ground state.", "The ground state's moments on plutonium are the spins alone, without the orbital moments that spin–orbit coupling brings. The real moments on plutonium, and their order, may be quite different, or they may vanish.", "The magnetic order is undecided, since the lowest states are too close to rank with confidence.", "The gap depends on the order: in r²SCAN+rVV10 and on the same k-points, another state, with opposed spins and no net moment, has a gap that is 0.41 eV wider."]}, "run_times": {"this_property": ["r²SCAN+rVV10 single point, 16 runs (spin-polarised): from 60 s (16 atoms, 30 k-points) to 7.6 min (32 atoms, 24 k-points) on 16 vCPUs (Intel Xeon), summing to 44 min.", "UppASD, classical Heisenberg Monte Carlo temperature scan with the model's ground state (1 spin and 1 coupling per cell, supercells of some thousands of spins): 26 s on 16 vCPUs (AMD EPYC).", "Together these used 12 vCPU-hours."]}}